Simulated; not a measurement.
{"formula": "CsAgPb2Br6", "space_group": "R3", "property": "orbital make-up of the electronic states", "method": {"name": "r²SCAN+rVV10, with Löwdin's projections of the states", "program": "our DFT code", "known_error": "In our tests on 61 crystals, our DFT code and VASP agreed within 0.05 eV on a centre and 1 point on a share nine times in ten, but another choice of orbitals often changes a share by 10 to 60% of itself, and typically moves a centre by 0.1 eV, or by 0.3 for an early metal's d and 0.7 for a metal's p."}, "notes": ["Our DFT code projects the states on free atoms' orbitals, made orthogonal by Löwdin's method, and our own script averages over energy, so counts and shares are approximate.", "A shell's centre is the mean energy of the middle 80% of its filled states, over all its element's atoms, and its marks are the means around their 10% and 90% points. Its count includes its share of the bonds, so a formally empty shell has one too.", "Energies are from the valence-band top, and states are counted down to −12 eV, or −17 for Cs 5p, Pb 6s, Pb 6p and Br 4p. A shell may have gaps between its marks, so its centre is a mean and needn't be a level. Weight in a distant band can pull a mark far out, and the centre too.", "The shares of the highest filled and the lowest empty state are means over any states that are degenerate with them. Those within 0.3 eV can differ, since a flatter band nearby can outweigh that state.", "The rest of the states lies in shells that aren't named, such as most elements' outer s, or in no orbital, as between the atoms. Most metals' empty p shells aren't projected on, so their neighbours' counts and shares take in part of that weight.", "The empty d shell of Cs isn't projected on, so the other atoms' shares take in part of that weight.", "These states are calculated without spin–orbit coupling, which would split Br 4p, Cs 5p and Pb 6p.", "The remaining notes are on the crystal's structure and ground state.", "r²SCAN+rVV10 puts Cu's and Ag's filled d levels too high, so such a compound's gap is typically 1 to 2 eV too narrow, and can close.", "With spin–orbit coupling a gap in r²SCAN+rVV10 is usually too narrow, so it needn't be nearer the real one than the gap without."], "values": {"filled_shells": {"Cs 5p": {"electrons_per_atom": 6.0, "centre_eV": -7.43, "lower_mark_eV": -7.5, "upper_mark_eV": -7.3}, "Ag 4d": {"electrons_per_atom": 9.9, "centre_eV": -1.9, "lower_mark_eV": -3.0, "upper_mark_eV": -0.5}, "Pb 6s": {"electrons_per_atom": 2.0, "centre_eV": -6.81, "lower_mark_eV": -8.4, "upper_mark_eV": -1.1}, "Pb 6p": {"electrons_per_atom": 1.4, "centre_eV": null, "lower_mark_eV": null, "upper_mark_eV": -1.6}, "Br 4p": {"electrons_per_atom": 5.5, "centre_eV": -2.0, "lower_mark_eV": -3.5, "upper_mark_eV": -0.7}}, "shares_within_0.3_eV_of_the_valence_band_top_percent": {"Br 4p": 64, "Ag 4d": 29, "Pb 6s": 6, "Pb 6p": 1, "the rest": 1}, "shares_within_0.3_eV_of_the_conduction_band_bottom_percent": {"Pb 6p": 74, "Br 4p": 8, "the rest": 18}, "shares_of_the_highest_filled_state_percent": {"Br 4p": 71, "Pb 6s": 24, "Ag 4d": 4, "Pb 6p": 1, "the rest": 1}, "shares_of_the_lowest_empty_state_percent": {"Pb 6p": 72, "Br 4p": 6, "the rest": 22}}, "structure": {"cell": {"a": 7.73, "c": 20.758}, "sites": [["Cs", "3a", 0, 0, 0], ["Ag", "3a", 0, 0, 0.4588], ["Pb", "3a", 0, 0, 0.2625], ["Pb", "3a", 0, 0, 0.7816], ["Br", "9b", 0.004, 0.3268, 0.527], ["Br", "9b", 0.013, 0.564, 0.0301]], "relaxed_in": "r²SCAN+rVV10", "starting_structure": "a calculated one from the Alexandria database"}, "ground_state": {"method": "r²SCAN+rVV10", "program": "our DFT code", "energy_above_hull_meV_per_atom": 81, "magnetic_order": "none"}, "notes_on_the_results": {"notes": ["Part of Pb 6p lies far down, among the s bands, which pull its lower mark down to −14.2 eV, and can pull its centre too, which comes out at −4.21 eV, so neither is given as a value.", "The highest energy at which Cs 5p holds most of the states is −7.36 eV, with no empty range between that and the next filled states.", "The remaining notes are on the crystal's structure and ground state.", "The crystal's relaxation began in space group P1 with 10 atoms in the primitive cell, and ended within 0.03 Å of the higher symmetry of space group R3."]}, "run_times": {"this_property": ["Our DFT code, r²SCAN+rVV10 single point with density of states (10 atoms, 4×4×4 k-mesh, 648-point k-mesh for the density of states): 2.4 min on 16 vCPUs (Intel Xeon)."]}}